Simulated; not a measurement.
{"formula": "C5H6ClN3O3", "space_group": "P2_1/c", "property": "Bader charges", "method": {"name": "r²SCAN+rVV10, with Bader's analysis of the density", "program": "our DFT code", "known_error": "In our tests on over 100 crystals, our DFT code's and VASP's mean charges of an element differed by 0.01 e in the median, and by about 0.3 e at most, in perchlorates, where our DFT code's match a calculation with all the electrons."}, "notes": ["Sites are numbered by element in the order of the structure's list, and are given only where an element's atoms differ by 0.05 e or more.", "A Bader charge is not an oxidation state: in a salt it's usually smaller, and in an alloy it also counts how the atoms share the space.", "Our own script averages the atoms' charges, and gives any maximum of the density on a bond between two like atoms of a non-metal or metalloid to those atoms.", "The remaining notes are on the crystal's structure and ground state.", "In a crystal of molecules, the gap in r²SCAN+rVV10 was typically 35 to 45% narrower than by G₀W₀ in our tests."], "structure": {"cell": {"a": 4.598, "b": 12.913, "c": 12.419, "beta": 103.71}, "sites": [["C", "4e", 0.0398, 0.1294, 0.3313], ["C", "4e", 0.0928, 0.7304, 0.5186], ["C", "4e", 0.1159, 0.5978, 0.0933], ["C", "4e", 0.1329, 0.2336, 0.3313], ["C", "4e", 0.1789, 0.6684, 0.0158], ["H", "4e", 0.1005, 0.0761, 0.2728], ["H", "4e", 0.1231, 0.1236, 0.9053], ["H", "4e", 0.1386, 0.6705, 0.4639], ["H", "4e", 0.1889, 0.5181, 0.0925], ["H", "4e", 0.3593, 0.219, 0.2112], ["H", "4e", 0.3727, 0.1563, 0.7719], ["O", "4e", 0.2278, 0.5044, 0.4073], ["O", "4e", 0.4631, 0.1231, 0.1165], ["O", "4e", 0.4642, 0.5255, 0.6982], ["N", "4e", 0.0563, 0.2007, 0.9052], ["N", "4e", 0.2918, 0.2302, 0.763], ["N", "4e", 0.4354, 0.5337, 0.3643], ["Cl", "4e", 0.3534, 0.6267, 0.9148]], "relaxed_in": "r²SCAN+rVV10", "starting_structure": "a measured one from the Crystallography Open Database"}, "values": {"mean_charges_e": {"C": 0.35, "H": 0.33, "O": -0.58, "N": -0.6, "Cl": -0.23}, "charges_of_unlike_sites_e": {"C1": 0.02, "C2": 0.52, "C3": 0.01, "C4": 1.12, "C5": 0.1, "H1": 0.14, "H2": 0.55, "H3": 0.19, "H4": 0.11, "H5": 0.51, "H6": 0.51, "N1": -1.36, "N2": -1.34, "N3": 0.89}, "mean_basin_volumes_Å3": {"C": 9.3, "H": 3.8, "O": 15.4, "N": 11.7, "Cl": 28.4}}, "ground_state": {"method": "r²SCAN+rVV10", "program": "our DFT code", "energy_above_hull_meV_per_atom": 417, "magnetic_order": "none"}, "notes_on_the_results": {"notes": ["The remaining notes are on the crystal's structure and ground state.", "Its volume ends 8% smaller than in the measured structure from which it began. The calculation leaves out thermal and zero-point expansion."]}, "run_times": {"this_property": ["Our DFT code, r²SCAN+rVV10 single point with Bader charges (72 atoms, 56 k-points): 56 s on 16 vCPUs (Intel Xeon)."]}}